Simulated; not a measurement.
{"formula": "LaMo2O6", "space_group": "P2_1", "property": "refractive index and optical absorption", "method": {"name": "r²SCAN+U by independent particles, moved to HSE06's gap, without excitons, local fields, phonons or spin–orbit coupling", "program": "dft", "known_error": "We have no test on magnets, and in our tests on 54 other crystals with direct gaps over 1.2 eV, it missed the refractive index measured below the gap by 3% on average."}, "notes": ["Those differ slightly, which adds to the error of any difference between the runs, and can by itself fail a check.", "In a magnet one shift for all transitions is crude, and those within an ion's own shell, which colour many such crystals, are missing. r²SCAN+U misplaces the f levels of La, so the transitions from or to them are unreliable.", "The onsets share the error of HSE06's gap. In our one test on a magnet of a 4d or 5d metal HSE06's gap was about 2 eV wider than the measured one, and in 44 magnetic insulators of 3d metals it missed by 0.7 eV on average.", "The remaining notes are on the crystal's structure and ground state.", "The gap in r²SCAN+U may be too narrow, but a U on Mo or W can also open a gap in a crystal that is really a metal.", "r²SCAN+U can choose the wrong magnetic order, or give one to a crystal that really has none.", "With a U, an order of the d orbitals can distort a crystal far more than it really does."], "caution": "Some of these results are doubtful; see the notes after them.", "structure": {"cell": {"a": 5.104, "b": 9.435, "c": 5.221, "beta": 91.21}, "sites": [["La", "2a", 0.0082, 0, 0.2521], ["Mo", "2a", 0.4919, 0.3441, 0.2457], ["Mo", "2a", 0.4941, 0.6677, 0.254], ["O", "2a", 0.2774, 0.32, 0.9374], ["O", "2a", 0.283, 0.0019, 0.8629], ["O", "2a", 0.2833, 0.5149, 0.3884], ["O", "2a", 0.2835, 0.1922, 0.4489], ["O", "2a", 0.295, 0.8241, 0.419], ["O", "2a", 0.3056, 0.6807, 0.9415]], "relaxed_in": "r²SCAN+U (U = 2.7 eV on Mo)", "starting_structure": "a calculated one from the Alexandria database"}, "values": {"refractive_index_at_long_wavelengths": 2.3, "electronic_permittivity": 5.3, "refractive_index_at_589_nm": 2.46, "refractive_index_at_589_nm_by_polarisation": {"along b": 2.65, "at 13° from a": 2.16, "at 14° from c": 2.71}, "birefringence_at_long_wavelengths": 0.304, "birefringence_at_589_nm": 0.548, "abbe_number": null, "onset_of_direct_absorption_at_1_per_μm_eV": 1.83, "onset_above_band_gap_eV": 0.05, "onset_of_direct_absorption_at_10_per_μm_eV": 2.05, "direct_absorption_at_589_nm_per_μm": 17, "efficiency_of_an_ideal_solar_cell_0.5_μm_thick_by_direct_absorption_percent": 24.9}, "ground_state": {"method": "r²SCAN+U", "program": "dft", "energy_above_hull_meV_per_atom": 71, "magnetic_order": "antiferromagnetic"}, "notes_on_the_results": {"notes": ["Every transition is moved up by 0.25 eV, which makes the least direct gap 1.83 eV, as in HSE06. The band gap in HSE06 is 1.78 eV, and without phonons nothing is absorbed between the two.", "The transition across r²SCAN+U's least direct gap is weak: its Kane energy 2|p|²/m is 0.07 eV, as a mean over polarisations. That is summed over the 2 transitions within about 0.03 eV of the lowest. No transition at that point up to 3.0 eV higher has a mean Kane energy of 1 eV.", "Some polarisation reaches 1 per μm at 1.83 eV, and at 1.91 eV all of them do, a spread of 0.08 eV. The first polarisation lies along b and the last at 31° from a, 90° apart.", "Up to 9 eV, the mean ε₂, smoothed, has peaks of 2.3 at 2.1 eV, 0.91 at 3.1 eV, 4.5 at 5.4 eV and 5.2 at 7.3 eV.", "Light of 589 nm lies above the direct gap, so the index there is the real part of a complex one, which we haven't tested and which can change fast with the wavelength. The mean index doesn't rise from 656 nm to 486, where it is 2.70 and 2.20, so it has no Abbe number.", "Sunlight (AM1.5G) offers 20.1 mA/cm² above the band gap of 1.78 eV, of which a film 500 nm thick on a mirror, with no reflection at its front, absorbs 18.2. With only the radiative loss of a perfect absorber with that gap, a film's efficiency would be 24.9%.", "HSE06 can hold up moments and open a false gap in a compound of a 4d or 5d metal that is really a metal, as many ruthenates and molybdates are.", "The remaining notes are on the crystal's structure and ground state.", "The crystal's relaxation began in space group P-31m with 9 atoms in the primitive cell, and didn't keep that symmetry.", "Against the structure on which the magnetic orders were first compared, the lowest one's relaxation shifts atoms by up to 0.11 Å.", "A U works against bonds between atoms of Mo or W, and favours moments in their place: in our tests with r²SCAN, it removed the pairs of MoO₂'s measured structure, and took the real La₂Mo₂O₇ from 9 to 67 meV per atom above the hull. Here such atoms have moments and lie near enough to bond, so those moments, the structure and any gap may be false, and the crystal may seem more stable than it is."]}, "run_times": {"this_property": ["HSE06 single point with band energies (36 atoms, 16 k-points, bands at 7 k-points, spin-polarised): 4.8 min on 16 vCPUs (AMD EPYC).", "PBEsol+U single point, 2 runs (36 atoms, 6 k-points, spin-polarised): 24 to 36 s each on 4 vCPUs (AMD EPYC).", "PBEsol+U search for the lowest filling of the orbitals (36 atoms, 6 k-points, spin-polarised, light settings): 4.1 min on 4 vCPUs (AMD EPYC).", "HSE06 single point with band energies (36 atoms, 16 k-points, bands at 7 k-points, spin-polarised): 12 min on 32 vCPUs (AMD EPYC).", "r²SCAN+U single point with independent-particle optics, 2 runs (36 atoms, 72 k-points, spin-polarised): 2.2 min (1 k-point for the optics, 139 empty bands) and 1.7 h (196 empty bands) on 16 vCPUs (AMD EPYC).", "Together these used 35 vCPU-hours."]}}